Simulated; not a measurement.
{"material": "amorphous SiO₂/largely crystalline HfO₂ with an oxide layer of 75% Li and 25% Y", "family": "dipole layers between amorphous silica and largely crystalline hafnia", "design": {"dopant": "Y", "codopant": "Li", "share": 75}, "added_cations_1e14_per_cm2": {"Li": 5.44, "Y": 1.81}, "method": "Learned potentials made this structure. NEP89 quenched the two films, and PET-MAD relaxed them, and then, with every mass set to 25 u, melted the middle of the stack at 5000 K, held it at 3200 K for 4.5 ps, cooled it to 1400 K in 9 ps and then to 100 K, and relaxed it. r²SCAN at 500 eV (PAW, Γ point, dipole correction) then relaxed it for up to 12 steps, towards 0.12 eV/Å. Atoms tagged 0 stayed where the potentials put them, and those tagged 2 moved as one body. The undoped stacks' and crystalline oxides' values were calculated beforehand in the DFT code, with the same PAW files. A threshold shift is the vacuum step of a blank, which is the same stack with a layer of HfO₂, less this stack's.", "check_against_measurements": "This method missed its check: for six elements, differences between mean shifts were 0.32 V off, where 0.25 was allowed and predicting no change gives 0.44. That supports a large change's direction, and not its size. The other quantities are unchecked. No measured shift was compared for Li. Measured with Y alone, in other stacks: −0.14 V for 0.1 nm of its oxide, and −0.22 V for 0.7 nm (Zheng et al., IEEE Transactions on Electron Devices, 2022).", "limits": "There is no silicon channel, gate metal or fixed charge, and the layer was put at the interface by hand. The potentials have no explicit long-range electrostatics. PET-MAD's energies favour large dipoles more than r²SCAN's do, so it probably exaggerates differences between layers. The slab's free faces can set its gap. The melt's height is fixed by an assumed volume for each oxide, which the added thickness mostly repeats.", "note": "This is one small glass. Its step scatters from glass to glass by 0.6 to 1.2 V, depending on the layer, so only the mean of many is a prediction. A state's shares are as the DFT code divides it among the atoms, and another division would give other shares.", "zero_of_the_shifts": "The blank only adds HfO₂ to HfO₂, which should shift nothing, yet its vacuum step lies 0.26 ± 0.05 V from that of the stack with no layer, for an unknown cause. So the zero of these shifts is unsure by about that much, and those from the blank were mostly more negative than the measured ones.", "threshold_shift_of_all_cells_V": {"mean": -0.751, "standard_error": 0.082, "cells": 127, "mean_from_the_stack_with_no_layer": -0.49}, "r2SCAN": {"vacuum_step_hafnia_less_silica_eV": -0.224, "slab_gap_eV": 4.412, "highest_filled_state_shares": {"O": 0.95, "Si": 0.0, "Hf": 0.04, "Li": 0.0, "Y": 0.0}, "lowest_empty_state_shares": {"O": 0.56, "Si": 0.08, "Hf": 0.3, "Li": 0.05, "Y": 0.02}, "threshold_shift_V": -1.368, "largest_force_left_eV_per_angstrom": 0.093, "dopants": {"Li": {"effective_coordination_number": 3.23, "oxygen_bond_angstrom": 1.958, "share_of_its_oxygens_on_Si": 0.43, "share_of_its_oxygens_on_Hf": 0.67}, "Y": {"effective_coordination_number": 4.19, "oxygen_bond_angstrom": 2.174, "share_of_its_oxygens_on_Si": 0.56, "share_of_its_oxygens_on_Hf": 0.56}}, "Si_O_Si_bridges": 42, "oxygens_on_one_Si": 12, "O_O_bonds": 0}, "structure_from_the_learned_potentials": {"cell_angstrom": [10.5, 10.5, 28.0], "elements": "O O O Si O O Si O O Si Si Si O O Si Si O Si O Si O Si Si Si O O Si O Si O O O Si Si O O Si O O Si O O Si O O O O O O O O O O Si O Si Si O O Si O O O O O O O O Si O O O O O O O Hf Hf Hf Hf Hf Hf O Hf O Hf O O O O Hf O Hf O O O Hf O O Hf O O O O O O Hf Hf O O O O Hf Hf O O O O O O O O O O Hf O O O O O Hf Hf Hf Hf O Hf O Hf O O O O O Hf Li Li Li Y O Li O O O Li O Y Li O", "tags": "10010000100000111011110111110010001010000100001011110011000110000111010121122221211111121222112222112211111121212121211121222121221122221212122111111111111111", "positions_angstrom": [[6.575, 9.707, 19.108], [1.394, 6.51, 7.573], [8.62, 4.161, 5.316], [0.3, 6.654, 11.319], [8.257, 10.079, 8.855], [5.277, 7.773, 5.787], [3.845, 8.242, 6.355], [9.301, 0.424, 6.754], [4.813, 8.443, 10.189], [4.896, 7.31, 9.066], [1.675, 0.043, 8.941], [8.517, 4.153, 8.443], [9.757, 8.275, 7.487], [2.667, 0.768, 7.904], [8.267, 10.183, 10.46], [6.941, 2.372, 11.328], [4.444, 3.445, 14.444], [6.628, 7.547, 6.641], [4.586, 5.9, 9.714], [3.519, 0.913, 11.228], [4.1, 1.93, 10.072], [8.883, 7.21, 15.241], [4.367, 3.67, 6.358], [5.559, 9.033, 11.469], [9.786, 9.795, 10.873], [9.757, 5.434, 11.729], [8.24, 5.028, 11.387], [9.897, 5.962, 15.029], [2.022, 5.938, 6.19], [6.277, 7.185, 8.208], [7.096, 9.22, 11.033], [3.202, 4.806, 6.224], [3.911, 0.792, 6.893], [8.727, 9.536, 7.405], [6.384, 2.882, 9.795], [3.847, 7.892, 7.959], [10.076, 9.424, 12.45], [3.892, 2.138, 5.935], [4.679, 3.568, 7.948], [0.535, 7.675, 8.293], [0.061, 2.708, 6.484], [7.935, 3.542, 11.87], [7.195, 4.681, 5.986], [7.486, 8.92, 6.573], [1.434, 8.998, 8.537], [0.747, 5.16, 5.473], [8.665, 9.884, 13.102], [3.81, 9.864, 6.113], [0.147, 7.054, 9.76], [7.906, 1.162, 10.934], [8.376, 6.941, 16.774], [3.084, 1.622, 12.609], [7.202, 4.192, 7.524], [10.064, 4.243, 6.135], [7.592, 7.363, 14.267], [6.447, 6.78, 13.294], [5.148, 2.332, 8.876], [7.341, 6.294, 5.925], [0.371, 0.977, 8.74], [4.517, 4.891, 15.07], [2.309, 0.132, 10.438], [2.702, 7.331, 5.601], [9.688, 4.899, 7.586], [8.979, 2.593, 8.56], [5.714, 4.137, 5.508], [1.698, 6.033, 11.822], [5.841, 2.113, 12.42], [8.109, 5.015, 9.748], [9.943, 1.676, 7.608], [5.538, 7.996, 12.728], [5.21, 1.019, 7.889], [10.349, 7.802, 12.37], [10.038, 0.911, 22.684], [9.922, 1.964, 18.544], [4.738, 9.729, 17.068], [1.289, 3.304, 20.669], [3.041, 4.722, 21.15], [1.289, 2.059, 22.256], [8.294, 7.304, 22.26], [10.012, 5.666, 17.388], [6.541, 4.723, 21.149], [8.191, 3.192, 18.59], [0.532, 3.289, 14.108], [8.142, 8.384, 18.508], [2.957, 9.731, 19.02], [3.22, 0.572, 17.182], [6.42, 7.316, 18.342], [8.3, 8.553, 20.677], [1.198, 4.407, 17.023], [1.29, 5.832, 20.869], [10.042, 9.968, 21.162], [1.292, 8.554, 20.676], [1.327, 3.002, 18.524], [1.311, 9.639, 16.961], [10.045, 8.6, 22.639], [3.04, 8.602, 22.632], [8.29, 2.057, 22.254], [3.038, 3.354, 22.625], [4.666, 10.342, 11.812], [4.801, 1.538, 14.135], [10.039, 3.353, 22.63], [4.789, 0.584, 20.866], [10.129, 9.717, 19.004], [4.792, 4.907, 16.718], [3.043, 4.48, 18.885], [3.221, 7.245, 18.4], [4.866, 8.541, 18.602], [2.814, 5.674, 17.25], [4.792, 5.836, 20.861], [9.947, 7.223, 18.736], [6.538, 3.353, 22.62], [3.109, 1.968, 18.775], [3.038, 9.97, 21.159], [8.214, 10.272, 14.964], [3.045, 6.159, 22.678], [6.54, 4.459, 18.988], [8.292, 0.58, 20.87], [10.08, 4.486, 19.062], [3.245, 0.6, 15.071], [6.646, 1.993, 18.385], [3.04, 0.914, 22.681], [7.145, 6.031, 12.027], [1.288, 0.582, 20.872], [4.787, 3.31, 20.666], [6.54, 9.971, 21.158], [9.634, 8.618, 15.182], [6.542, 6.16, 22.677], [6.441, 0.606, 14.83], [8.296, 3.304, 20.668], [8.293, 5.833, 20.866], [10.21, 0.408, 17.329], [4.904, 3.094, 18.414], [4.788, 2.06, 22.25], [4.793, 7.306, 22.256], [10.041, 6.158, 22.682], [10.042, 4.719, 21.154], [8.658, 4.134, 16.891], [1.292, 7.305, 22.261], [5.541, 5.805, 14.203], [6.543, 8.602, 22.63], [1.359, 1.661, 16.895], [4.791, 8.558, 20.674], [6.538, 0.913, 22.679], [1.302, 8.346, 18.548], [5.982, 4.873, 9.109], [0.953, 8.468, 15.549], [9.57, 3.145, 15.388], [1.11, 5.197, 13.9], [3.024, 5.599, 15.091], [3.258, 5.749, 10.904], [9.592, 1.104, 15.437], [0.802, 10.095, 13.189], [1.196, 6.947, 16.921], [6.607, 5.698, 17.51], [4.6, 2.022, 16.763], [1.378, 1.336, 14.228], [6.341, 0.373, 17.474], [8.298, 9.893, 17.057]]}, "structure_after_r2SCAN": {"cell_angstrom": [10.5, 10.5, 28.0], "elements": "O O O Si O O Si O O Si Si Si O O Si Si O Si O Si O Si Si Si O O Si O Si O O O Si Si O O Si O O Si O O Si O O O O O O O O O O Si O Si Si O O Si O O O O O O O O Si O O O O O O O Hf Hf Hf Hf Hf Hf O Hf O Hf O O O O Hf O Hf O O O Hf O O Hf O O O O O O Hf Hf O O O O Hf Hf O O O O O O O O O O Hf O O O O O Hf Hf Hf Hf O Hf O Hf O O O O O Hf Li Li Li Y O Li O O O Li O Y Li O", "tags": "10010000100000111011110111110010001010000100001011110011000110000111010121122221211111121222112222112211111121212121211121222121221122221212122111111111111111", "positions_angstrom": [[6.821, 9.923, 18.829], [1.394, 6.51, 7.573], [8.62, 4.161, 5.316], [0.357, 6.661, 11.28], [8.257, 10.079, 8.855], [5.277, 7.773, 5.787], [3.845, 8.242, 6.355], [9.301, 0.424, 6.754], [4.892, 8.438, 10.181], [4.896, 7.31, 9.066], [1.675, 0.043, 8.941], [8.517, 4.153, 8.443], [9.757, 8.275, 7.487], [2.667, 0.768, 7.904], [8.351, 10.251, 10.458], [7.027, 2.393, 11.298], [4.574, 3.708, 14.132], [6.628, 7.547, 6.641], [4.568, 5.883, 9.662], [3.514, 0.985, 11.202], [4.071, 1.999, 10.035], [9.142, 7.435, 15.012], [4.367, 3.67, 6.358], [5.578, 9.125, 11.443], [9.884, 9.778, 10.746], [9.753, 5.522, 11.711], [8.25, 5.113, 11.348], [10.131, 6.164, 14.827], [2.022, 5.938, 6.19], [6.277, 7.185, 8.208], [7.11, 9.39, 11.046], [3.202, 4.806, 6.224], [3.911, 0.792, 6.893], [8.727, 9.536, 7.405], [6.412, 2.856, 9.772], [3.847, 7.892, 7.959], [10.266, 9.499, 12.327], [3.892, 2.138, 5.935], [4.679, 3.568, 7.948], [0.535, 7.675, 8.293], [0.061, 2.708, 6.484], [7.909, 3.646, 11.867], [7.195, 4.681, 5.986], [7.486, 8.92, 6.573], [1.434, 8.998, 8.537], [0.747, 5.16, 5.473], [8.853, 10.023, 12.93], [3.81, 9.864, 6.113], [0.137, 7.036, 9.729], [8.106, 1.278, 10.886], [8.606, 7.162, 16.532], [3.109, 1.809, 12.506], [7.202, 4.192, 7.524], [10.064, 4.243, 6.135], [7.874, 7.613, 14.014], [6.632, 6.974, 13.211], [5.148, 2.332, 8.876], [7.341, 6.294, 5.925], [0.371, 0.977, 8.74], [4.762, 5.07, 14.899], [2.311, 0.174, 10.422], [2.702, 7.331, 5.601], [9.688, 4.899, 7.586], [8.979, 2.593, 8.56], [5.714, 4.137, 5.508], [1.752, 5.977, 11.697], [5.95, 2.038, 12.378], [8.111, 5.041, 9.717], [9.943, 1.676, 7.608], [5.608, 8.126, 12.736], [5.21, 1.019, 7.889], [10.562, 7.876, 12.311], [10.287, 1.128, 22.41], [10.149, 2.185, 18.293], [4.971, 9.942, 16.808], [1.538, 3.522, 20.394], [3.29, 4.939, 20.875], [1.538, 2.276, 21.982], [8.543, 7.521, 21.985], [10.252, 5.888, 17.13], [6.79, 4.94, 20.874], [8.419, 3.398, 18.317], [0.729, 3.47, 13.952], [8.377, 8.588, 18.256], [3.189, 9.967, 18.752], [3.411, 0.729, 16.966], [6.652, 7.519, 18.062], [8.549, 8.77, 20.402], [1.456, 4.638, 16.726], [1.539, 6.049, 20.595], [10.29, 10.185, 20.888], [1.541, 8.771, 20.402], [1.565, 3.245, 18.249], [1.557, 9.87, 16.703], [10.294, 8.817, 22.364], [3.289, 8.819, 22.358], [8.539, 2.274, 21.98], [3.287, 3.572, 22.35], [4.626, 10.386, 11.732], [4.972, 1.733, 14.213], [10.288, 3.57, 22.355], [5.038, 0.801, 20.591], [10.384, 9.934, 18.743], [5.002, 4.986, 16.546], [3.241, 4.709, 18.648], [3.467, 7.485, 18.161], [5.127, 8.754, 18.34], [3.057, 5.916, 17.038], [5.041, 6.053, 20.587], [10.191, 7.44, 18.48], [6.787, 3.57, 22.346], [3.392, 2.212, 18.46], [3.287, 10.187, 20.884], [8.428, 10.471, 14.783], [3.294, 6.376, 22.403], [6.784, 4.664, 18.714], [8.541, 0.797, 20.596], [10.348, 4.697, 18.781], [3.398, 0.685, 14.88], [6.869, 2.218, 18.008], [3.289, 1.131, 22.406], [7.178, 6.185, 11.899], [1.537, 0.799, 20.597], [5.036, 3.527, 20.391], [6.788, 10.188, 20.883], [9.904, 8.834, 14.985], [6.791, 6.377, 22.402], [6.667, 0.804, 14.793], [8.545, 3.522, 20.394], [8.542, 6.05, 20.591], [10.439, 0.632, 17.093], [5.156, 3.314, 18.092], [5.037, 2.277, 21.976], [5.042, 7.523, 21.981], [10.29, 6.375, 22.407], [10.29, 4.937, 20.879], [8.874, 4.367, 16.638], [1.541, 7.522, 21.986], [5.934, 5.968, 14.253], [6.792, 8.819, 22.355], [1.582, 1.886, 16.659], [5.04, 8.775, 20.399], [6.786, 1.13, 22.404], [1.534, 8.566, 18.284], [5.984, 4.885, 9.077], [1.252, 8.727, 15.242], [9.69, 3.355, 15.096], [1.398, 5.339, 13.847], [3.345, 5.906, 14.918], [3.172, 5.412, 10.669], [9.794, 1.321, 15.209], [0.992, 10.214, 13.023], [1.443, 7.17, 16.674], [6.902, 5.896, 17.221], [4.806, 2.221, 16.365], [1.522, 1.5, 14.061], [6.594, 0.559, 17.122], [8.546, 10.095, 16.834]]}, "run_times": ["melt and quench of 2 cells with the learned potential PET-MAD, 64 runs (158 atoms): 1,985 to 5,179 s each on 4 vCPUs (AMD EPYC, Intel Xeon).", "r²SCAN relaxation, 127 runs (158 atoms): 90 to 595 s each on 16 vCPUs (AMD EPYC, Intel Xeon).", "HSE06 single point, 4 runs (158 atoms): 403 to 1,016 s each on 16 vCPUs (AMD EPYC, Intel Xeon)."]}